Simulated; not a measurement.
{"formula": "ZnO", "space_group": "P6_3mc", "property": "a calculation that gave no result", "of": {"calculation": "the study of a defect in HSE06", "settings": {"put": "Re", "on": "Zn", "light": true}}, "method": {"name": "the study of a defect in HSE06, for the crystal as relaxed in r²SCAN", "program": "VASP 6.6.1"}, "notes": ["The remaining notes are on the crystal's structure and ground state.", "The gap of an oxide of Zn, Cd, In or tetravalent Sn in r²SCAN is often half the real one."], "structure": {"cell": {"a": 3.235, "c": 5.212}, "sites": [["Zn", "2b", "1/3", "2/3", 0], ["O", "2b", "1/3", "2/3", 0.3795]], "relaxed_in": "r²SCAN", "starting_structure": "a measured one from the Crystallography Open Database"}, "ground_state": {"method": "r²SCAN", "program": "our DFT code", "energy_above_hull_meV_per_atom": 0, "magnetic_order": "none"}, "notes_on_the_results": {"notes": ["Not enough of the hybrid's runs finished soundly to give an energy."]}, "run_times": {"this_calculation": ["Our DFT code, r²SCAN single point (4 atoms, 245 k-points): 4 s on 4 vCPUs (Intel Xeon Platinum 8488C).", "Our DFT code, HSE06 single point with band energies (4 atoms, 405 k-points, bands at 1 k-point): 16 s on 16 vCPUs (AMD EPYC).", "Our DFT code, r²SCAN single point with band energies (4 atoms, 486 k-points, bands at 4 k-points): 6 s on 4 vCPUs (Intel Xeon Platinum 8488C).", "Our DFT code, r²SCAN DFPT Γ-point phonons, permittivity and Born charges with their ground state (4 atoms, 600 k-points, further k-points of its own for the field's response): 44 s on 4 vCPUs (Intel Xeon).", "pydefect, finite-size charge corrections, 40 runs: 2 to 3 s each on 4 vCPUs (AMD EPYC), summing to 99 s."]}}